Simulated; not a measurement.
{"formula": "Cu8Au4Ga", "space_group": "Pmm2", "property": "relaxed structure and formation energy", "method": {"name": "r²SCAN", "program": "dft", "known_error": "On alloys and other crystals with few anions or none in our tests, it missed measured formation enthalpies by 0.05 eV per atom and volumes by 1.5% on average. Its competing phases and elements may have used any of our builds. Put on one zero, their energies agreed within 0.13 meV per atom in nine of ten, but about one magnetic run in fifty ended in another state."}, "notes": ["A learned potential took the relaxation's first steps, and DFT finished it. No distortion of lower symmetry was looked for, except any that an order of spins or orbitals brings, so the crystal may be unstable against one.", "The values with spin–orbit coupling rest on a further run, with no atom moved. All the others leave it out.", "The hull is built from a list of measured and predicted phases of these elements, in the same method. Most of those were relaxed by a learned potential and then loosely by DFT, which in a few left the potential's cell as it was.", "In our tests the cohesive energies of 22 transition metals missed by 0.4 eV per atom on average, and a compound carries its elements' errors in proportion.", "The states at the Fermi level are averaged over about 0.1 eV.", "A label such as Cu1 counts that element's sites, in the structure's order.", "The formation energy is relative to fcc Cu, fcc Au and α-Ga.", "Our list of phases has no other structure of this formula, so none was compared."], "values": {"formation_energy_eV_per_atom": 0.019, "energy_above_hull_meV_per_atom": 88, "cohesive_energy_eV_per_atom": 3.65, "band_gap_eV": 0.0, "states_at_fermi_level_per_eV_per_atom": 0.26, "unenhanced_sommerfeld_coefficient_mJ_per_K2_per_mol_of_atoms": 0.61, "density_g_per_cm3": 12.37, "volume_Å3_per_atom": 14.11, "magnetic_order": "none", "formation_energy_with_spin_orbit_eV_per_atom": 0.011, "band_gap_with_spin_orbit_eV": 0.0, "states_at_fermi_level_with_spin_orbit_per_eV_per_atom": 0.26, "dimensions_of_bonding": 3, "is_polar": true, "nearest_neighbours_Å": {"Cu–Ga": 2.31, "Cu–Au": 2.55, "Cu–Cu": 2.55}, "neighbours": {"Cu1": "1 Ga at 2.31 Å, 6 Au (2 at 2.55 and 4 at 2.83 Å) and 2 Cu at 2.57 Å", "Cu2 and Cu7": "8 Cu at 2.55 to 2.71 Å and 4 Au at 2.62 to 2.70 Å [cuboctahedron]", "Cu3 and Cu8": "6 Au at 2.59 to 2.84 Å and 6 Cu at 2.63 to 2.75 Å [cuboctahedron]", "Cu4": "2 Ga at 2.52 Å, 6 Cu (4 at 2.59 and 2 at 2.67 Å) and 4 Au (2 at 2.70 and 2 at 3.37 Å)", "Cu5": "6 Cu (2 at 2.55, 2 at 2.57 and 2 at 2.63 Å) and 4 Au at 2.59 Å", "Cu6": "2 Ga at 2.47 Å, 6 Cu (4 at 2.59 and 2 at 2.70 Å) and 2 Au at 2.61 Å", "Au1 and Au3": "10 Cu at 2.59 to 2.84 Å and 2 Au at 2.81 Å [cuboctahedron]", "Au2": "10 Cu at 2.55 to 2.70 Å and 2 Au at 3.37 Å", "Au4": "10 Cu (4 at 2.83 and 6 at 3.37 to 3.52 Å), 4 Ga at 2.85 Å and 2 Au at 3.37 Å", "Ga": "5 Cu (1 at 2.31, 2 at 2.47 and 2 at 2.52 Å) and 4 Au at 2.85 Å"}, "shortest_distances_of_other_pairs_Å": {"Ga–Ga": 3.57}, "lowest_mixture_of_other_formulas": [{"formula": "Cu3Au", "space_group": "Pm-3m", "share_of_atoms": 0.769, "formation_energy_eV_per_atom": -0.041, "structure_is_from": "the Materials Project"}, {"formula": "AuGa", "space_group": "Pnma", "share_of_atoms": 0.154, "formation_energy_eV_per_atom": -0.219, "structure_is_from": "the Materials Project"}, {"formula": "CuAu", "space_group": "P4/mmm", "share_of_atoms": 0.077, "formation_energy_eV_per_atom": -0.055, "structure_is_from": "the Materials Project"}], "energy_above_that_mixture_meV_per_atom": 88}, "structure": {"cell": {"a": 3.572, "b": 3.754, "c": 13.677}, "sites": [["Cu", "1a", 0, 0, 0], ["Cu", "1a", 0, 0, 0.2679], ["Cu", "1b", 0, 0.5, 0.411], ["Cu", "1b", 0, 0.5, 0.7086], ["Cu", "1c", 0.5, 0, 0.135], ["Cu", "1c", 0.5, 0, 0.7059], ["Cu", "1d", 0.5, 0.5, 0.2701], ["Cu", "1d", 0.5, 0.5, 0.5635], ["Au", "1a", 0, 0, 0.5669], ["Au", "1b", 0, 0.5, 0.1263], ["Au", "1c", 0.5, 0, 0.408], ["Au", "1d", 0.5, 0.5, 0.9172], ["Ga", "1a", 0, 0, 0.8312]], "relaxed_in": "r²SCAN", "before_relaxation": {"source": "a calculated one from the Alexandria database", "space_group": "Pmm2", "cell": {"a": 3.699, "b": 3.723, "c": 13.916}, "sites": [["Cu", "1a", 0, 0, 0], ["Cu", "1a", 0, 0, 0.2697], ["Cu", "1b", 0, 0.5, 0.4095], ["Cu", "1b", 0, 0.5, 0.7062], ["Cu", "1c", 0.5, 0, 0.1339], ["Cu", "1c", 0.5, 0, 0.7046], ["Cu", "1d", 0.5, 0.5, 0.2701], ["Cu", "1d", 0.5, 0.5, 0.5634], ["Au", "1a", 0, 0, 0.5652], ["Au", "1b", 0, 0.5, 0.1295], ["Au", "1c", 0.5, 0, 0.4089], ["Au", "1d", 0.5, 0.5, 0.9351], ["Ga", "1a", 0, 0, 0.8312]]}}, "notes_on_the_results": {"notes": ["No lower state came from starting with parallel spins."]}, "run_times": {"relaxation_and_ground_state": ["The learned potential PET-MAD, first guess at the structure, which DFT may not use (13 atoms): 15 s on 4 vCPUs (AMD EPYC).", "r²SCAN single point, 4 runs (13 atoms): from 42 s (50 k-points, spin-polarised) to 93 s (196 k-points, spin-polarised, light settings) on 4 vCPUs (Intel Xeon), summing to 4.4 min.", "r²SCAN single point (13 atoms, 504 k-points): 28 s on 16 vCPUs (Intel Xeon).", "r²SCAN relaxation, 2 runs (13 atoms): 42 s (196 k-points, 7 steps) and 60 s (504 k-points, 6 steps) on 16 vCPUs (Intel Xeon).", "r²SCAN single point with band energies (13 atoms, 256 k-points, bands at 240 k-points): 41 s on 16 vCPUs (Intel Xeon).", "r²SCAN single point with density of states (13 atoms, 120 k-points, 960-point k-mesh for the density of states): 31 s on 16 vCPUs (Intel Xeon).", "r²SCAN+SOC single point with density of states (13 atoms, 120 k-points, 960-point k-mesh for the density of states): 76 s on 16 vCPUs (Intel Xeon).", "Together these used 93 vCPU-minutes."]}}